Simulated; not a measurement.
{"material": "amorphous Mo₇₉Ge₂₁", "nominal_atomic_percent": {"Ge": 21, "Mo": 79}, "how_its_cells_were_made": "The learned potential PET-MAD-S 1.6 cooled 6 melts of about 100 atoms (starting temperature 2000 to 2300 K) at 16 to 18 K/ps, with its pressure corrected to DFT's, to 45% of their starting temperature, and then to 300 K in a few ps. VASP, in r²SCAN at one k-point, without spin, then relaxed each glass's atoms and volume at 0 K. So fast a quench leaves more disorder than a real glass has, and the composition may really crystallise or unmix.", "cell": "Number 3 of 6. One cell's values scatter about the glass's.", "atoms_in_the_cell": {"Ge": 21, "Mo": 79}, "structure": {"method": "A learned potential's quench, relaxed in r²SCAN by VASP.", "cubic_cell_side_angstrom": 11.647, "positions_angstrom": {"Ge": [[4.87, 9.02, 5.34], [8.73, 10.94, 6.97], [7.83, 1.22, 10.1], [2.49, 5.59, 0.52], [10.54, 7.35, 11.29], [6.91, 10.8, 0.91], [7.58, 6.18, 5.12], [3.57, 11.48, 3.62], [0.52, 2.42, 9.82], [4.3, 0.22, 8.06], [1.95, 10.13, 11.17], [4.89, 7.6, 7.64], [1.05, 5.32, 7.07], [0.03, 1.32, 5.08], [1.09, 6.31, 4.23], [10.97, 2.3, 1.49], [9.12, 5.04, 10.33], [1.15, 9.2, 8.52], [3.15, 2.63, 8.56], [6.74, 2.64, 4.32], [4.46, 6.86, 3.21]], "Mo": [[7.74, 6.47, 0.38], [5.6, 2.45, 9.42], [11.36, 6.85, 8.78], [1.66, 3.04, 0.36], [2.68, 0.99, 6.07], [0.13, 11.22, 7.09], [3.28, 6.47, 5.64], [0.9, 2.57, 7.33], [6.46, 8.14, 9.6], [6.29, 5.41, 10.01], [7.3, 3.61, 11.64], [0.55, 0.58, 0.06], [8.5, 8.96, 0.01], [4.15, 3.79, 11.1], [10.77, 0.06, 2.77], [3.86, 9.36, 9.6], [11.22, 4.04, 5.43], [1.73, 10.66, 2.07], [3.25, 4.29, 2.61], [10.07, 5.79, 3.97], [0.6, 4.36, 2.57], [7.07, 7.54, 2.94], [5.7, 8.47, 0.37], [5.92, 11.07, 10.01], [8.83, 7.37, 9.31], [2.45, 7.1, 8.17], [8.28, 1.76, 1.85], [0.0, 4.91, 11.21], [10.23, 8.89, 7.48], [5.34, 0.17, 5.57], [0.59, 8.26, 6.02], [7.25, 10.05, 4.9], [1.48, 7.57, 10.76], [11.49, 8.78, 3.43], [3.16, 8.13, 1.12], [7.1, 1.15, 7.49], [1.33, 10.75, 4.68], [5.26, 4.89, 4.85], [2.69, 8.59, 3.95], [4.3, 4.97, 8.01], [9.81, 2.84, 3.68], [3.56, 0.81, 10.57], [3.5, 1.61, 1.59], [9.7, 4.62, 1.33], [2.94, 9.78, 6.81], [8.42, 0.75, 4.66], [10.6, 4.01, 8.37], [9.49, 11.61, 0.18], [7.63, 8.12, 7.06], [5.37, 9.53, 2.89], [6.71, 5.59, 7.48], [9.72, 6.01, 6.85], [9.17, 8.21, 4.95], [9.79, 1.83, 6.69], [1.89, 4.8, 9.53], [2.33, 3.93, 5.18], [11.27, 9.5, 0.98], [1.7, 0.16, 8.95], [8.35, 10.25, 9.33], [10.26, 0.68, 9.07], [5.17, 2.82, 6.69], [1.45, 1.83, 3.08], [10.31, 10.53, 5.02], [9.83, 2.64, 10.9], [8.32, 3.77, 5.89], [6.01, 0.55, 2.88], [5.98, 10.06, 7.5], [0.4, 6.79, 1.73], [5.65, 3.33, 2.07], [4.13, 2.35, 4.2], [8.66, 10.17, 2.65], [5.84, 1.41, 0.26], [4.02, 6.67, 10.36], [10.92, 9.92, 10.01], [9.45, 7.5, 2.1], [4.24, 10.74, 0.85], [7.73, 4.77, 2.87], [5.34, 5.74, 1.09], [8.03, 3.44, 8.62]]}}, "density": {"method": "The volume that VASP's r²SCAN gave after the learned potential's quench.", "known_error": "Against 31 measured amorphous metals it was 3% high on average, and its root-mean-square error in a change was 9%.", "g_per_cm3": 9.57}, "resistivity": {"method": "Calculated by the Kubo–Greenwood formula, in r²SCAN without spin, by our plane-wave PAW DFT code, at 500 eV on a shifted 3×3×3 mesh. The formula's delta function is broadened to a half-width of 0.1 eV at 1/e of its height. The conductivity is averaged over the axes. The structure is VASP's relaxed one, with no thermal motion, so the temperature enters only by the Fermi function. Spin–orbit coupling, localisation beyond the cell, and a real sample's impurities, voids and surfaces are left out.", "known_error": "It narrowly missed our bar on 93 measured amorphous metals with under 40% of Mn, Fe and Co. It was about 10% low on average, and the root-mean-square error of the logarithm was 26% (32% among films), against 53% for one constant. By a split made afterwards, the 71 that are based on transition metals give 21% against 28%, with 83% of clearly different pairs in the right order, where our bar is 85%. All ten that measure over 300 µΩ cm came out at 0.4 to 0.7 of that. Only one of the 93 held nitrogen, and none was a boride or phosphide of an early transition metal.", "cautions": ["Some of these results are doubtful; see the notes after them."], "at_300_k_microohm_cm": 149.0, "at_other_broadenings_microohm_cm": {"0.05 eV": 171.0, "0.2 eV": 140.0, "0.4 eV": 134.0}, "notes_on_the_results": {"cautions": ["In this cell, Bragg reflections are stronger than in most of our glasses, and such partial order can lower the resistivity.", "In this cell, the program found no broadening at which the conductivity is level at 300 K.", "Among the checked alloys that were calculated at 100 to 200 µΩ cm, one constant did as well as this method (22%), so a small difference from another such alloy may not be real."]}}, "density_of_states": {"method": "Our sums over the same levels, in r²SCAN without spin, by our plane-wave PAW DFT code, each broadened by exp(−x²/s²) with s = 0.15 eV, and counting both spins.", "known_error": "It wasn't checked against measurements. A measured Sommerfeld coefficient is larger than the bare one, by the electrons' coupling to vibrations and spins.", "at_the_fermi_level_per_ev_and_atom": 0.68}, "run_times": ["r²SCAN ground state and Kubo–Greenwood sums in our DFT code (100 atoms): 289 s on 16 vCPUs (AMD EPYC)."]}